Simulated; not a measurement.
{"formula": "La3Ga4Al2", "space_group": "C2/m", "property": "plasma frequency and Fermi velocity", "method": {"name": "r²SCAN", "program": "The DFT code and BoltzTraP2 26.3.1", "known_error": "In our tests on 28 metals, its plasma frequencies missed the measured ones by 13% in the median and were mostly too high, most of all in the magnets Fe and FeSn, at 1.7 and 2.6 times the measured."}, "notes": ["BoltzTraP2 interpolated the bands from 760 irreducible k-points. The sums over the Fermi surface are at 300 K, without spin–orbit coupling. The plasma frequency is Drude's, unscreened. All electrons are taken to have one mean free path λ, which isn't calculated. Correlations that make electrons heavier are left out."], "values": {"plasma_frequency_eV": 3.35, "rms_fermi_velocity_1e5_m_per_s": 4.71, "resistivity_times_mean_free_path_1e-16_ohm_m2": 21.5, "lowest_plasma_frequency_eV": 2.81, "highest_plasma_frequency_eV": 3.6, "resistivity_times_mean_free_path_along_best_axis_1e-16_ohm_m2": 18.9, "resistivity_times_mean_free_path_along_worst_axis_1e-16_ohm_m2": 28.9}, "structure": {"cell": {"a": 11.728, "b": 4.335, "c": 8.761, "beta": 98.96}, "sites": [["La", "2a", 0, 0, 0], ["La", "4i", 0.3347, 0, 0.332], ["Ga", "4i", 0.0581, 0, 0.3922], ["Ga", "4i", 0.2809, 0, 0.9481], ["Al", "4i", 0.389, 0, 0.7222]], "relaxed_in": "r²SCAN", "starting_structure": "a calculated one from the Alexandria database"}, "ground_state": {"method": "r²SCAN", "program": "dft", "energy_above_hull_meV_per_atom": 2, "magnetic_order": "none"}, "notes_on_the_results": {"notes": ["The plasma frequency is 3.60 eV at 15° from [10−1], 3.58 along b and 2.81 at 2° from [101], with a root mean square of 3.35. On their own k-mesh, these sums have 0.47 states per eV and atom at the Fermi level.", "The resistivity times λ is 18.9 × 10⁻¹⁶ Ω m² along b, 19.4 at 13° from [10−1] and 28.9 at 4° from [101], with a harmonic mean of 21.5."]}, "run_times": {"this_property": ["r²SCAN single point with band energies, 5 runs (9 atoms, 200 k-points): from 11 s (bands at 112 k-points) to 25 s (bands at 760 k-points) on 16 vCPUs (AMD EPYC), summing to 94 s.", "BoltzTraP2, band interpolation and Boltzmann transport, 3 runs (9 atoms, 5 bands): from 5 s (112 irreducible k-points) to 6 s (760 irreducible k-points) on 4 vCPUs (AMD EPYC), summing to 16 s.", "Together these used 26 vCPU-minutes."]}}